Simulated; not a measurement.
{"material": "amorphous Sb₅₈Se₄₂", "nominal_atomic_percent": {"Sb": 58.0, "Se": 42.0}, "how_its_cells_were_made": "A learned potential (a NEP) cooled 6 melts of about 100 atoms (starting temperature 1200 K) at 0.7 to 2.1 K/ps, under 0.3 GPa, and another, PET-MAD, annealed them. VASP, in r²SCAN+rVV10 without spin, then relaxed each glass's atoms and volume at 0 K. The melts were cooled under a load, which was chosen to bring six trial glasses near their measured densities. So fast a quench leaves more disorder than a real glass has, and the composition may really crystallise or unmix.", "cell": "Number 1 of 6. One cell's values scatter about the glass's.", "atoms_in_the_cell": {"Sb": 58, "Se": 42}, "structure": {"method": "A learned potential's quench, last relaxed in r²SCAN+rVV10 by our DFT code.", "cubic_cell_side_angstrom": 14.413, "positions_angstrom": {"Sb": [[6.56, 8.26, 8.73], [1.05, 4.32, 14.11], [7.19, 7.24, 1.23], [0.41, 12.43, 0.09], [10.66, 13.44, 12.25], [4.74, 13.67, 1.03], [0.82, 6.92, 12.93], [3.85, 6.22, 11.66], [10.84, 6.85, 7.5], [9.26, 13.35, 3.25], [6.08, 3.08, 2.29], [4.39, 8.92, 10.61], [5.87, 0.3, 12.16], [3.6, 2.41, 10.32], [0.62, 11.09, 6.22], [12.37, 11.53, 9.51], [14.33, 7.06, 4.46], [11.86, 5.17, 5.44], [11.6, 7.97, 11.73], [11.26, 0.85, 0.98], [3.72, 8.25, 6.12], [8.81, 9.92, 5.5], [10.11, 2.86, 6.5], [8.8, 4.96, 8.31], [2.74, 0.4, 7.43], [12.39, 5.54, 9.61], [3.09, 7.46, 2.0], [10.37, 3.47, 10.21], [1.39, 9.4, 3.37], [1.96, 11.05, 12.34], [6.28, 1.95, 8.46], [6.52, 4.82, 5.88], [5.05, 12.17, 11.01], [11.42, 10.56, 2.56], [12.62, 14.19, 6.1], [8.21, 0.64, 6.76], [8.83, 7.04, 11.44], [6.95, 0.49, 4.15], [1.34, 14.21, 3.6], [2.78, 9.79, 8.36], [6.94, 8.53, 13.06], [13.93, 9.82, 1.2], [2.15, 4.8, 9.75], [2.48, 3.58, 4.56], [5.56, 12.39, 3.59], [3.96, 2.31, 13.2], [8.27, 12.06, 8.48], [6.86, 3.85, 12.79], [9.53, 6.17, 3.67], [0.5, 8.14, 8.92], [12.71, 7.18, 14.3], [1.1, 0.92, 10.98], [12.08, 1.82, 8.42], [13.76, 3.98, 7.58], [7.55, 14.07, 14.38], [13.11, 3.07, 3.3], [8.77, 10.6, 13.85], [12.57, 4.33, 13.73]], "Se": [[4.89, 6.45, 7.63], [14.23, 12.83, 8.08], [7.57, 11.26, 10.87], [7.59, 7.1, 5.24], [9.18, 5.07, 13.09], [7.72, 11.25, 2.62], [11.29, 1.5, 12.85], [10.51, 10.29, 11.87], [9.9, 12.31, 5.57], [0.36, 3.89, 11.48], [2.37, 12.25, 1.87], [13.83, 1.23, 1.5], [2.25, 12.94, 10.52], [1.86, 0.74, 13.48], [6.06, 5.27, 10.63], [0.27, 1.39, 5.77], [3.96, 2.53, 6.58], [11.04, 8.71, 4.48], [5.21, 13.96, 8.27], [5.61, 5.2, 0.46], [11.13, 1.26, 4.28], [5.97, 10.13, 7.05], [4.68, 11.62, 13.68], [14.26, 9.73, 10.98], [13.37, 9.15, 7.05], [8.02, 2.15, 0.57], [13.12, 13.04, 11.5], [9.97, 8.94, 1.0], [7.72, 1.45, 10.75], [8.18, 3.78, 3.81], [5.32, 8.81, 2.25], [3.05, 1.78, 2.75], [10.43, 13.48, 9.18], [9.62, 9.84, 8.03], [13.58, 12.16, 4.31], [1.66, 6.43, 6.29], [3.02, 13.12, 5.44], [11.3, 3.98, 1.61], [0.64, 5.19, 2.64], [2.5, 8.55, 14.1], [11.5, 12.69, 0.31], [4.57, 5.12, 3.99]]}}, "density": {"method": "The volume that VASP's r²SCAN+rVV10 gave after the learned potential's quench.", "known_error": "It was about 4% under the measured density in 32 chalcogenide glasses and films.", "g_per_cm3": 5.76}, "thermal_conductivity": {"method": "Calculated by the harmonic theory of Allen and Feldman, in r²SCAN+rVV10 without spin, by our plane-wave PAW DFT code. That relaxed the cell's atoms again at its volume, to 0.003 eV/Å, and found its force constants by perturbation theory, at 300 eV and Γ. They were interpolated to 4×4×4 wavevectors, with the long-ranged forces of the Born charges. A mode's diffusivity sums its couplings to the others by the heat flux, and we gave that sum's delta function a Gaussian's standard deviation of 0.32 meV, which is four spacings of the lower half of the modes. The modes have Bose–Einstein statistics, and the structure is frozen at every temperature. Anharmonicity, the long free paths of sound waves, any electrons' heat and a film's interfaces are left out.", "known_error": "It usually reads low, and it failed its check on changes. For about 35 chalcogenide glasses and films at room temperature, it gave a median of about 0.75 of the measured value, and 0.6 to 1.15 for eight in ten. Most bulk selenides read about 0.7, as did Ge₂Sb₂Te₅, the best-measured film, while one laboratory's films and two Te-rich glasses mostly read high. It followed the changes among bulk Ge–Ga–Se glasses, but among like tellurides it did worse than assuming none. Other temperatures are unchecked, and many such glasses soften or crystallise below 600 K.", "at_300_k_w_per_m_k": 0.2, "along_x_y_and_z_at_300_k_w_per_m_k": [0.199, 0.197, 0.203], "by_temperature_w_per_m_k": {"100 K": 0.181, "150 K": 0.192, "200 K": 0.197, "250 K": 0.199, "300 K": 0.2, "400 K": 0.201, "500 K": 0.202, "600 K": 0.202}}, "dielectric_response": {"method": "Perturbation theory in r²SCAN+rVV10 by our DFT code, on one shifted k-point, with the ions' part from the harmonic modes at Γ. One soft mode can dominate that part in a cell.", "known_error": "These weren't checked against measurements, and defect levels in a quenched cell's gap can inflate them. In 99 chalcogenide cells the electronic constant was a median 6% above that of a method in VASP, and the static one 9%. In this cell, the program warned that the k-points may be too few for this response.", "electronic_dielectric_constant": 29.5, "static_dielectric_constant": 69.8, "mean_born_charges_e": {"Sb": 1.99, "Se": -2.75}}, "notes_on_the_results": {"remarks": ["1 of the 6 melts showed Bragg peaks at first, and ended amorphous only when cooled again, faster."]}, "run_times": ["r²SCAN+rVV10 relaxation, perturbation theory with a field and Allen–Feldman sums in our DFT code (100 atoms): 1,103 s on 16 vCPUs (AMD EPYC)."]}